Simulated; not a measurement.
{"formula": "MoSe4Cl", "space_group": "P-1", "property": "effective masses", "method": {"name": "r²SCAN+rVV10 without spin–orbit coupling or phonons, as the bare bands' conductivity masses, averaged over each edge's carriers at 300 K", "program": "The DFT code and BoltzTraP2 26.3.1", "known_error": "In our tests against HSE06 with spin–orbit coupling, r²SCAN's mean masses were 8% off for the electrons of 12 semiconductors and 13% off for the holes of nine, which were mostly too light."}, "notes": ["A carrier's mass is the harmonic mean over directions.", "The distance to the next band is the least at one k-point, among the states within 0.1 eV of the edge.", "Coordinates of k are in the reciprocal axes of the conventional cell.", "The remaining notes are on the crystal's structure and ground state.", "The gap in r²SCAN+rVV10 is typically 20 to 30% too narrow, by our tests."], "values": {"electron_mass_mₑ": 0.71, "electron_masses_by_direction_mₑ": {"at 8° from [1−1−1]": 0.38, "at 19° from a": 1.1, "at 11° from [01−1]": 1.4}, "electron_density_of_states_mass_mₑ": 1.3, "effective_density_of_conduction_states_at_300_K_per_cm3": 3.6e+19, "conduction_bottom_at": "near k = (0.39, 0.13, 0.69)", "distance_to_the_next_conduction_band_eV": 0.34, "hole_mass_mₑ": 1.5, "hole_masses_by_direction_mₑ": {"at 15° from [1−11]": 1.1, "at 17° from [110]": 1.4, "at 15° from [1−1−1]": 2.5}, "hole_density_of_states_mass_mₑ": 1.5, "effective_density_of_valence_states_at_300_K_per_cm3": 4.8e+19, "valence_top_at": "zone-boundary point k = (0, 0.5, 0)", "distance_to_the_next_valence_band_eV": 0.28}, "structure": {"cell": {"a": 6.385, "b": 7.453, "c": 8.005, "alpha": 56.06, "beta": 66.56, "gamma": 76.22}, "sites": [["Mo", "2i", 0.2205, 0.0012, 0], ["Se", "2i", 0.0198, 0.6595, 0.1537], ["Se", "2i", 0.1303, 0.131, 0.6671], ["Se", "2i", 0.3933, 0.2042, 0.104], ["Se", "2i", 0.4567, 0.7113, 0.2457], ["Cl", "2i", 0.2566, 0.8087, 0.6084]], "relaxed_in": "r²SCAN+rVV10", "starting_structure": "a calculated one from the Open Quantum Materials Database"}, "ground_state": {"method": "r²SCAN+rVV10", "program": "dft", "energy_above_hull_meV_per_atom": 18, "magnetic_order": "none"}, "run_times": {"this_property": ["r²SCAN+rVV10 single point with band energies, 5 runs (12 atoms, 36 k-points): from 16 s (bands at 269 k-points) to 32 s (bands at 320 k-points) on 16 vCPUs, summing to 1.9 min.", "r²SCAN+rVV10 single point with band energies (12 atoms, 36 k-points, bands at 1 k-point): 24 s on 4 vCPUs (Intel Xeon).", "BoltzTraP2, band interpolation and Boltzmann transport (12 atoms, 5 bands, 602 irreducible k-points): 6 s on 4 vCPUs (AMD EPYC).", "Together these used 32 vCPU-minutes."]}}